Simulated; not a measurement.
{"material": "amorphous Al₀.₉Ta₀.₁O₁.₆ on monolayer MoS₂", "family": "amorphous insulators on monolayer channels", "design": {"channel": "MoS2", "host": "Al", "guest": "Ta", "share": 0.1, "nitrogen": 0}, "what": "one periodic stack of amorphous Al₀.₉Ta₀.₁O₁.₆ and monolayer MoS₂, with two interfaces", "formula": "Al45Mo12Ta5H8O84S24", "method": "A stack is periodic, with one perfect trigonal prismatic sheet of 12 formula units between the two faces of a film of the insulator. The film was melted and quenched alone by the learned potential PET-MAD, with every mass set to 25 u, and four hydrogens on each face, which extra anions balance (two H₂O in an oxide). Restraints kept it within 21 Å, the anions apart, and each hydrogen on an anion near its face. That potential, with D3's dispersion, laid the sheet on the film and set the stack's height. Then r²SCAN+rVV10 relaxed its atoms for up to about eight steps at Γ, and r²SCAN at one other k-point lined up the sheet and the film's middle by the potentials at their atoms. The insulator's edges are medians over 6 cells of the glass alone, which PET-MAD quenched and r²SCAN relaxed. They are from PBE0 with 1/ε∞ of exact exchange, in one snapshot of PET-MAD's zero-point and 300 K vibrations. The sheet is cut from the 2H crystal, as r²SCAN+rVV10 relaxes that. Its edges are the free sheet's in HSE06, each moved as spin–orbit coupling moves r²SCAN's. The code is our DFT code, but for the crystal, the spin–orbit shifts and the glass's ε∞, which are VASP's.", "check_against_measurements": {"summary": "This method failed its check, against 20 barriers for holes by photoemission on MoS₂ and WS₂ of one or more layers. A change of insulator was 1.31 eV off (root mean square), where 0.5 was allowed and predicting no change gives 1.28. The values were 1.0 eV off, and the worst, one each of TiO₂ and ZnO, 2.5 eV. Three changes of channel on silica were 0.95 eV off, against 0.57. Six conduction edges by internal photoemission were from 0.4 eV too low to 1.4 eV too high. These figures are from before hydrogen was tethered to the anions in the melt. The channel's gap, which the barrier for electrons subtracts, is unchecked, as are the density, the permittivity and the bonds.", "properties": {}}, "caveats": ["The barriers rest on the dipoles of the film's faces, which the potential and the assumed amount of hydrogen set, and the standard errors leave that out. The potential feels no long-range field, and nothing keeps a film unpolarised. So a stack's barriers are for the film's middle, between faces whose own can differ by 2 eV. An insulator that is grown on a sheet may meet it quite differently, and its screening of the sheet's gap isn't included.", "A stack has a gap if r²SCAN gives it over 0.3 eV at its one k-point. The others are averaged in, and the mean is unsound if they are the majority.", "By our own rule, a cell is partly crystallised if its cations' strongest Bragg peak is over half a perfect crystal's. Glassy ones have 0.15 to 0.4 of it, and some lie between.", "The hybrid's gaps of these glasses can miss those of real films by about 2 eV either way. Silica's is 9.9 eV against a measured 8.9 (Afanas'ev and Stesmans, 2000).", "The quick quench leaves defects in some films, such as molecules of water, or silicon with under four anions."], "against_photoemission": "This very pair wasn't compared. In the check's Al₂O₃ on monolayer MoS₂, the insulator's conduction edge over the channel's valence edge is 0.31 eV above one group's measured value, and the barrier for holes is 0.61 eV below one group's measured value. In the check's Al₂O₃ on multilayer MoS₂, the barrier for holes is within 0.1 eV of the median of 2 series of measurements (whose values span 0.0 eV). This design may miss by another amount.", "this_stack": {"electron_barrier_ev": 1.973, "hole_barrier_ev": 3.091, "r2scan_gap_at_one_k_point_ev": 2.114}, "mean_of_all_stacks": {"electron_barrier_ev": 2.095, "hole_barrier_ev": 2.972, "percent_with_a_gap": 100.0}, "partly_crystallised": false, "strongest_bragg_peak_of_the_cations": 0.2, "closest_pair_across_without_hydrogen": {"atoms": "S–O", "angstrom": 3.08}, "hydrogens_on_no_anion": 0, "oxygens_with_two_or_more_hydrogens": 1, "quench_ps": 14.4, "structure_from_learned_potential": {"lattice_angstrom": [[11.0, 0.0, 0.0], [-5.5, 9.526, 0.0], [0.0, 0.0, 25.504]], "sites_fractional": [["Mo", 0.1781, 0.6586, 0.0543], ["S", 0.843, 0.3245, 0.9926], ["S", 0.845, 0.3267, 0.1141], ["Mo", 0.3455, 0.9918, 0.0547], ["S", 0.0121, 0.6591, 0.9928], ["S", 0.0104, 0.6587, 0.1147], ["Mo", 0.1795, 0.1592, 0.0531], ["S", 0.8445, 0.8251, 0.9924], ["S", 0.8445, 0.826, 0.1145], ["Mo", 0.3454, 0.4918, 0.0538], ["S", 0.0112, 0.1586, 0.9922], ["S", 0.012, 0.1572, 0.1129], ["Mo", 0.5108, 0.8247, 0.0544], ["S", 0.1786, 0.4925, 0.9928], ["S", 0.1777, 0.4903, 0.1145], ["Mo", 0.5111, 0.3258, 0.0539], ["S", 0.1804, 0.9916, 0.9936], ["S", 0.1777, 0.9925, 0.1148], ["Mo", 0.678, 0.6591, 0.0536], ["S", 0.3454, 0.3265, 0.9925], ["S", 0.3442, 0.3256, 0.1148], ["Mo", 0.8436, 0.9911, 0.0532], ["S", 0.5112, 0.6592, 0.9931], ["S", 0.5116, 0.6579, 0.115], ["Mo", 0.6769, 0.1585, 0.0541], ["S", 0.3452, 0.8255, 0.9936], ["S", 0.3443, 0.8248, 0.1156], ["Mo", 0.8446, 0.4926, 0.0532], ["S", 0.5106, 0.1582, 0.9932], ["S", 0.5112, 0.1599, 0.1155], ["Mo", 0.0111, 0.8253, 0.0538], ["S", 0.6776, 0.4925, 0.9925], ["S", 0.6799, 0.4939, 0.1142], ["Mo", 0.0108, 0.3249, 0.0532], ["S", 0.676, 0.9916, 0.9931], ["S", 0.6783, 0.9924, 0.115], ["O", 0.3248, 0.608, 0.3488], ["O", 0.7534, 0.0056, 0.4316], ["O", 0.1548, 0.9782, 0.6951], ["O", 0.6407, 0.0873, 0.6132], ["Al", 0.5352, 0.0216, 0.6708], ["O", 0.9969, 0.9688, 0.5124], ["O", 0.6586, 0.8194, 0.519], ["Al", 0.827, 0.8167, 0.5122], ["O", 0.7563, 0.6532, 0.6513], ["O", 0.0926, 0.0563, 0.8849], ["Al", 0.8197, 0.9011, 0.2669], ["O", 0.1686, 0.5909, 0.2317], ["O", 0.2615, 0.7743, 0.5468], ["Al", 0.3821, 0.5721, 0.2919], ["O", 0.795, 0.9342, 0.6216], ["Al", 0.7532, 0.2786, 0.6337], ["O", 0.8347, 0.2658, 0.4308], ["O", 0.5834, 0.367, 0.4092], ["O", 0.9675, 0.3708, 0.2899], ["O", 0.7783, 0.852, 0.7321], ["Al", 0.4393, 0.2546, 0.701], ["O", 0.2111, 0.9377, 0.4757], ["O", 0.7691, 0.5132, 0.2717], ["Al", 0.5451, 0.9049, 0.2697], ["O", 0.7209, 0.7408, 0.2402], ["Al", 0.1082, 0.4126, 0.2463], ["Al", 0.1526, 0.0772, 0.2807], ["O", 0.8713, 0.646, 0.7384], ["O", 0.2745, 0.4257, 0.2508], ["Al", 0.17, 0.4065, 0.7416], ["Al", 0.4356, 0.5895, 0.7865], ["Al", 0.5076, 0.6514, 0.4971], ["Al", 0.196, 0.2921, 0.6523], ["Al", 0.0272, 0.4384, 0.6382], ["O", 0.0502, 0.6928, 0.3235], ["Al", 0.5571, 0.5132, 0.6521], ["O", 0.7326, 0.373, 0.7906], ["O", 0.3349, 0.2004, 0.76], ["Al", 0.9243, 0.327, 0.3594], ["O", 0.0886, 0.3629, 0.3832], ["Al", 0.383, 0.3332, 0.2675], ["Al", 0.3736, 0.3285, 0.8107], ["O", 0.1995, 0.615, 0.4667], ["O", 0.5595, 0.7583, 0.8042], ["O", 0.565, 0.9066, 0.7128], ["Al", 0.7287, 0.796, 0.6642], ["O", 0.9944, 0.3649, 0.7583], ["O", 0.6044, 0.418, 0.704], ["O", 0.8909, 0.4557, 0.6652], ["Al", 0.0186, 0.2881, 0.5541], ["O", 0.7857, 0.4951, 0.4691], ["Al", 0.6441, 0.5709, 0.2562], ["O", 0.2133, 0.232, 0.3182], ["O", 0.8125, 0.1534, 0.3344], ["Ta", 0.3043, 0.844, 0.4771], ["Al", 0.1422, 0.09, 0.5519], ["Al", 0.8766, 0.5715, 0.3276], ["O", 0.366, 0.8433, 0.6559], ["Al", 0.8376, 0.1927, 0.2646], ["Al", 0.4273, 0.736, 0.6893], ["Al", 0.7434, 0.3577, 0.4241], ["Al", 0.6403, 0.3412, 0.2551], ["O", 0.0677, 0.328, 0.4883], ["O", 0.057, 0.8972, 0.3944], ["O", 0.2959, 0.8324, 0.3951], ["O", 0.5266, 0.4872, 0.7897], ["O", 0.9832, 0.2391, 0.2185], ["O", 0.2951, 0.1577, 0.2359], ["Al", 0.6983, 0.5107, 0.7688], ["O", 0.7755, 0.6729, 0.8174], ["Al", 0.7833, 0.0667, 0.5929], ["O", 0.2466, 0.185, 0.4995], ["O", 0.7094, 0.2322, 0.2346], ["Al", 0.9131, 0.1693, 0.4585], ["O", 0.4367, 0.7268, 0.2506], ["Al", 0.4094, 0.7632, 0.3801], ["O", 0.0321, 0.121, 0.4225], ["O", 0.5429, 0.4088, 0.2207], ["Al", 0.8855, 0.8003, 0.7694], ["Al", 0.8763, 0.8184, 0.3844], ["Al", 0.1783, 0.2541, 0.3835], ["O", 0.4845, 0.7546, 0.4424], ["O", 0.5026, 0.2445, 0.2981], ["O", 0.728, 0.9964, 0.254], ["O", 0.2858, 0.1641, 0.4069], ["O", 0.8574, 0.129, 0.5297], ["O", 0.5238, 0.2942, 0.5074], ["O", 0.9925, 0.0053, 0.2526], ["O", 0.118, 0.2165, 0.5903], ["O", 0.3063, 0.4017, 0.428], ["O", 0.3739, 0.2712, 0.872], ["O", 0.5476, 0.4805, 0.5851], ["O", 0.6981, 0.2009, 0.6994], ["Al", 0.8916, 0.6198, 0.6711], ["Al", 0.3842, 0.0812, 0.2714], ["O", 0.3644, 0.5761, 0.5364], ["O", 0.5007, 0.5122, 0.3008], ["O", 0.4966, 0.9759, 0.4855], ["O", 0.472, 0.0006, 0.247], ["O", 0.3735, 0.3462, 0.6624], ["Al", 0.1611, 0.8444, 0.3564], ["O", 0.7926, 0.7625, 0.4453], ["O", 0.1641, 0.4332, 0.6692], ["Al", 0.6663, 0.9045, 0.7667], ["O", 0.0295, 0.9584, 0.7865], ["O", 0.1257, 0.2205, 0.7162], ["Ta", 0.2232, 0.908, 0.6453], ["O", 0.7347, 0.3745, 0.5838], ["O", 0.5383, 0.6707, 0.6656], ["O", 0.7445, 0.0833, 0.7895], ["O", 0.23, 0.9772, 0.3081], ["Al", 0.7328, 0.9894, 0.3633], ["O", 0.7886, 0.638, 0.3665], ["O", 0.8361, 0.4235, 0.3644], ["O", 0.9047, 0.2544, 0.6178], ["O", 0.8008, 0.6661, 0.5435], ["O", 0.2747, 0.4165, 0.7982], ["Al", 0.2242, 0.6018, 0.537], ["O", 0.2096, 0.0046, 0.5894], ["O", 0.8142, 0.8965, 0.3394], ["Ta", 0.8005, 0.2622, 0.763], ["O", 0.0637, 0.7293, 0.6464], ["Al", 0.178, 0.4548, 0.4407], ["O", 0.4266, 0.0993, 0.6736], ["O", 0.0846, 0.4727, 0.5734], ["Al", 0.6146, 0.916, 0.4743], ["Ta", 0.4127, 0.3092, 0.4539], ["O", 0.3282, 0.6071, 0.7368], ["Ta", 0.6734, 0.4675, 0.5404], ["Al", 0.1496, 0.0852, 0.7447], ["O", 0.5539, 0.8921, 0.3413], ["Al", 0.13, 0.0356, 0.4487], ["Al", 0.7037, 0.5714, 0.4293], ["O", 0.5575, 0.5323, 0.4733], ["H", 0.1225, 0.6293, 0.2529], ["H", 0.6214, 0.139, 0.2291], ["H", 0.0073, 0.1663, 0.2121], ["H", 0.3418, 0.6986, 0.2349], ["H", 0.0709, 0.9799, 0.9086], ["H", 0.2842, 0.194, 0.8838], ["H", 0.0627, 0.0124, 0.8503], ["H", 0.7061, 0.6852, 0.8361]]}, "structure_after_r2scan": {"lattice_angstrom": [[11.0, 0.0, 0.0], [-5.5, 9.526, 0.0], [0.0, 0.0, 25.504]], "sites_fractional": [["Mo", 0.1881, 0.6196, 0.0549], ["S", 0.8545, 0.2855, 0.9926], ["S", 0.8546, 0.2873, 0.1146], ["Mo", 0.3554, 0.9527, 0.0553], ["S", 0.0229, 0.6207, 0.993], ["S", 0.0203, 0.6188, 0.1157], ["Mo", 0.1892, 0.1199, 0.0548], ["S", 0.8549, 0.7862, 0.9933], ["S", 0.8549, 0.786, 0.116], ["Mo", 0.3548, 0.4523, 0.0548], ["S", 0.0218, 0.1192, 0.9934], ["S", 0.0218, 0.1191, 0.1151], ["Mo", 0.5215, 0.7858, 0.055], ["S", 0.1886, 0.4533, 0.9934], ["S", 0.1873, 0.4519, 0.1157], ["Mo", 0.5213, 0.2865, 0.0547], ["S", 0.1895, 0.9525, 0.9944], ["S", 0.1881, 0.9525, 0.1164], ["Mo", 0.6883, 0.6196, 0.0547], ["S", 0.3546, 0.286, 0.9936], ["S", 0.3551, 0.2864, 0.1161], ["Mo", 0.8544, 0.9523, 0.0546], ["S", 0.5214, 0.6194, 0.9935], ["S", 0.5214, 0.6188, 0.1163], ["Mo", 0.688, 0.1195, 0.0543], ["S", 0.3552, 0.7863, 0.9939], ["S", 0.3549, 0.7857, 0.1164], ["Mo", 0.8551, 0.4533, 0.0535], ["S", 0.5206, 0.1192, 0.9935], ["S", 0.5223, 0.1205, 0.116], ["Mo", 0.0213, 0.7859, 0.0547], ["S", 0.6872, 0.453, 0.9929], ["S", 0.6902, 0.4531, 0.1152], ["Mo", 0.0212, 0.286, 0.0541], ["S", 0.6876, 0.952, 0.9934], ["S", 0.6883, 0.9533, 0.116], ["O", 0.3224, 0.6184, 0.3493], ["O", 0.7491, 0.0173, 0.4318], ["O", 0.1526, 0.9889, 0.6946], ["O", 0.6369, 0.0982, 0.6131], ["Al", 0.5321, 0.0319, 0.6708], ["O", 0.9936, 0.9792, 0.5123], ["O", 0.6553, 0.8298, 0.519], ["Al", 0.8237, 0.8273, 0.512], ["O", 0.752, 0.6649, 0.6516], ["O", 0.1288, 0.0379, 0.8852], ["Al", 0.8142, 0.9087, 0.2678], ["O", 0.1647, 0.5955, 0.2252], ["O", 0.2564, 0.7858, 0.5475], ["Al", 0.379, 0.5819, 0.2924], ["O", 0.7909, 0.9465, 0.6232], ["Al", 0.7489, 0.2893, 0.6341], ["O", 0.8311, 0.2773, 0.4304], ["O", 0.5783, 0.3768, 0.4089], ["O", 0.9677, 0.3796, 0.2886], ["O", 0.772, 0.8607, 0.7334], ["Al", 0.4357, 0.2649, 0.7002], ["O", 0.2106, 0.9529, 0.476], ["O", 0.7655, 0.5245, 0.271], ["Al", 0.5416, 0.9147, 0.2694], ["O", 0.7113, 0.7498, 0.2407], ["Al", 0.1063, 0.4211, 0.244], ["Al", 0.1492, 0.086, 0.282], ["O", 0.8666, 0.657, 0.7383], ["O", 0.2726, 0.436, 0.2511], ["Al", 0.1659, 0.4165, 0.7416], ["Al", 0.4307, 0.5996, 0.7861], ["Al", 0.5037, 0.6629, 0.4973], ["Al", 0.1917, 0.3019, 0.6522], ["Al", 0.0231, 0.4495, 0.6385], ["O", 0.0453, 0.7043, 0.3249], ["Al", 0.5538, 0.5242, 0.652], ["O", 0.727, 0.3821, 0.7905], ["O", 0.3316, 0.2105, 0.7594], ["Al", 0.9218, 0.3386, 0.358], ["O", 0.0847, 0.3745, 0.3834], ["Al", 0.3792, 0.3428, 0.2673], ["Al", 0.3729, 0.3403, 0.8095], ["O", 0.1957, 0.6265, 0.4672], ["O", 0.5506, 0.7684, 0.8045], ["O", 0.5607, 0.9167, 0.7129], ["Al", 0.724, 0.807, 0.6653], ["O", 0.9898, 0.3733, 0.758], ["O", 0.6008, 0.4281, 0.7033], ["O", 0.8865, 0.4666, 0.6657], ["Al", 0.0146, 0.2997, 0.5541], ["O", 0.7801, 0.5051, 0.4688], ["Al", 0.6387, 0.5802, 0.256], ["O", 0.2095, 0.2423, 0.3185], ["O", 0.8102, 0.1644, 0.334], ["Ta", 0.3006, 0.8562, 0.4776], ["Al", 0.1379, 0.101, 0.5518], ["Al", 0.872, 0.5826, 0.3271], ["O", 0.362, 0.853, 0.6559], ["Al", 0.8362, 0.2017, 0.2636], ["Al", 0.4225, 0.7462, 0.6896], ["Al", 0.7396, 0.3685, 0.4232], ["Al", 0.6379, 0.3522, 0.2535], ["O", 0.0634, 0.3401, 0.4883], ["O", 0.0525, 0.9077, 0.3952], ["O", 0.2916, 0.8423, 0.396], ["O", 0.5242, 0.5002, 0.7882], ["O", 0.982, 0.2482, 0.2177], ["O", 0.2906, 0.1666, 0.2368], ["Al", 0.6952, 0.521, 0.7688], ["O", 0.7741, 0.6811, 0.8182], ["Al", 0.7799, 0.0781, 0.5933], ["O", 0.2428, 0.1976, 0.4999], ["O", 0.708, 0.2431, 0.2341], ["Al", 0.9091, 0.1812, 0.4583], ["O", 0.4331, 0.7359, 0.251], ["Al", 0.4057, 0.7744, 0.3803], ["O", 0.0284, 0.133, 0.4228], ["O", 0.5386, 0.4193, 0.2202], ["Al", 0.8808, 0.8103, 0.7703], ["Al", 0.8716, 0.8284, 0.3846], ["Al", 0.1743, 0.2659, 0.3834], ["O", 0.4813, 0.7658, 0.4426], ["O", 0.501, 0.2561, 0.297], ["O", 0.7251, 0.0065, 0.2542], ["O", 0.2815, 0.1757, 0.4072], ["O", 0.8541, 0.14, 0.5299], ["O", 0.5198, 0.3057, 0.5077], ["O", 0.9877, 0.0022, 0.2563], ["O", 0.1136, 0.2275, 0.5902], ["O", 0.302, 0.4133, 0.4285], ["O", 0.3839, 0.289, 0.8705], ["O", 0.5445, 0.4927, 0.5849], ["O", 0.6956, 0.2108, 0.6997], ["Al", 0.8871, 0.6308, 0.6711], ["Al", 0.3816, 0.0913, 0.2716], ["O", 0.3613, 0.5895, 0.537], ["O", 0.4968, 0.5208, 0.3015], ["O", 0.4929, 0.9864, 0.4864], ["O", 0.468, 0.0098, 0.2471], ["O", 0.3697, 0.3563, 0.6618], ["Al", 0.1577, 0.8556, 0.3573], ["O", 0.7883, 0.7719, 0.4455], ["O", 0.1592, 0.4422, 0.6693], ["Al", 0.66, 0.9148, 0.7678], ["O", 0.0263, 0.9682, 0.7867], ["O", 0.1222, 0.2299, 0.716], ["Ta", 0.2201, 0.9184, 0.6446], ["O", 0.7313, 0.3852, 0.5838], ["O", 0.5338, 0.6809, 0.6663], ["O", 0.7382, 0.0935, 0.7903], ["O", 0.2303, 0.9892, 0.3098], ["Al", 0.7282, 0.0011, 0.3633], ["O", 0.7836, 0.648, 0.3664], ["O", 0.8322, 0.4338, 0.3634], ["O", 0.9005, 0.2657, 0.6178], ["O", 0.7981, 0.6774, 0.5436], ["O", 0.2715, 0.4256, 0.7977], ["Al", 0.2198, 0.6136, 0.5374], ["O", 0.2059, 0.0161, 0.5892], ["O", 0.8054, 0.9042, 0.3405], ["Ta", 0.7961, 0.2719, 0.7635], ["O", 0.0592, 0.7406, 0.6465], ["Al", 0.1736, 0.4666, 0.4407], ["O", 0.4239, 0.1095, 0.6735], ["O", 0.0807, 0.484, 0.5737], ["Al", 0.6113, 0.9274, 0.4746], ["Ta", 0.4086, 0.3206, 0.4539], ["O", 0.3223, 0.6169, 0.7367], ["Ta", 0.6705, 0.479, 0.5404], ["Al", 0.1457, 0.0945, 0.7444], ["O", 0.5493, 0.9036, 0.3413], ["Al", 0.1261, 0.0477, 0.4488], ["Al", 0.6982, 0.5815, 0.4289], ["O", 0.5533, 0.5436, 0.4734], ["H", 0.1132, 0.6362, 0.2408], ["H", 0.6204, 0.1499, 0.2286], ["H", 0.9999, 0.1856, 0.1966], ["H", 0.3426, 0.7088, 0.2323], ["H", 0.1383, 0.9636, 0.901], ["H", 0.3048, 0.202, 0.8831], ["H", 0.0841, 0.0029, 0.851], ["H", 0.7081, 0.6906, 0.8402]]}, "definitions": "The barrier for holes is the channel's valence edge less the insulator's, and that for electrons is the insulator's conduction edge less the channel's. By our own rule, the glass's valence edge passes over one filled level for every 20 anions, which in oxides usually puts it 0.2 to 0.7 eV under the highest, and with nitrogen can put it further. Its conduction edge passes over up to as many empty levels that are spread over fewer than ten atoms.", "run_times": ["r²SCAN and HSE06 on the channel in our DFT code, 2 runs (3 to 12 atoms): 8 to 30 s each on 16 vCPUs (AMD EPYC, Intel Xeon).", "melt, quench and vibrations of the glass with PET-MAD, 6 runs (120 atoms): 1,662 to 2,682 s each on 4 vCPUs (AMD EPYC).", "r²SCAN relaxation of the glass in our DFT code, 6 runs (120 atoms): 97 to 299 s each on 16 vCPUs (AMD EPYC, Intel Xeon).", "levels of the glass in our DFT code, once with HSE06 and twice with dielectric-dependent PBE0, 6 runs (120 atoms): 149 to 371 s each on 16 vCPUs (AMD EPYC, Intel Xeon).", "melt and quench of the film with PET-MAD, 16 runs (142 atoms): 1,902 to 4,614 s each on 4 vCPUs (AMD EPYC).", "relaxation of the sheet on the film with PET-MAD and D3, 16 runs (178 atoms): 431 to 839 s each on 4 vCPUs (AMD EPYC).", "r²SCAN+rVV10 relaxation of the stack in our DFT code, 16 runs (178 atoms): 46 to 203 s each on 16 vCPUs (AMD EPYC, Intel Xeon)."]}